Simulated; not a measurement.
{"formula": "KScS2", "space_group": "R-3m", "property": "orbital make-up of the electronic states", "method": {"name": "r²SCAN, with Löwdin's projections of the states", "program": "our DFT code", "known_error": "In our tests on 61 crystals, our DFT code and VASP agreed within 0.05 eV on a centre and 1 point on a share nine times in ten, but another choice of orbitals often changes a share by 10 to 60% of itself, and typically moves a centre by 0.1 eV, or by 0.3 for an early metal's d and 0.7 for a metal's p."}, "notes": ["Our DFT code projects the states on free atoms' orbitals, made orthogonal by Löwdin's method, and our own script averages over energy, so counts and shares are approximate.", "A shell's centre is the mean energy of the middle 80% of its filled states, over all its element's atoms, and its marks are the means around their 10% and 90% points. Its count includes its share of the bonds, so a formally empty shell has one too.", "Energies are from the valence-band top, and states are counted down to −17 eV. A shell may have gaps between its marks, so its centre is a mean and needn't be a level. Weight in a distant band can pull a mark far out, and the centre too.", "The shares of the highest filled and the lowest empty state are means over any states that are degenerate with them. Those within 0.3 eV can differ, since a flatter band nearby can outweigh that state.", "The rest of the states lies in shells that aren't named, such as most elements' outer s, or in no orbital, as between the atoms. Most metals' empty p shells aren't projected on, so their neighbours' counts and shares take in part of that weight.", "The d shell of Sc is wide enough to take in part of the neighbours' states, so its weight in the filled states can be too high.", "The remaining notes are on the crystal's structure and ground state.", "The gap in r²SCAN is typically 20 to 30% too narrow, by our tests."], "values": {"filled_shells": {"K 3p": {"electrons_per_atom": 6.0, "centre_eV": -13.23, "lower_mark_eV": -13.5, "upper_mark_eV": -12.8}, "Sc 3d": {"electrons_per_atom": 1.6, "centre_eV": null, "lower_mark_eV": null, "upper_mark_eV": -1.2}, "S 3p": {"electrons_per_atom": 5.0, "centre_eV": -1.83, "lower_mark_eV": -3.0, "upper_mark_eV": -0.7}}, "shares_within_0.3_eV_of_the_valence_band_top_percent": {"S 3p": 96, "Sc 3d": 3, "the rest": 2}, "shares_within_0.3_eV_of_the_conduction_band_bottom_percent": {"Sc 3d": 80, "S 3p": 7, "the rest": 13}, "shares_of_the_highest_filled_state_percent": {"S 3p": 99, "the rest": 1}, "shares_of_the_lowest_empty_state_percent": {"Sc 3d": 79, "S 3p": 5, "the rest": 16}}, "structure": {"cell": {"a": 3.827, "c": 21.758}, "sites": [["K", "3a", 0, 0, 0], ["Sc", "3b", 0, 0, 0.5], ["S", "6c", 0, 0, 0.231]], "relaxed_in": "r²SCAN", "starting_structure": "a measured one from the Crystallography Open Database"}, "ground_state": {"method": "r²SCAN", "program": "our DFT code", "energy_above_hull_meV_per_atom": 0, "magnetic_order": "none"}, "notes_on_the_results": {"notes": ["Part of Sc 3d lies far down, among the s bands, which pull its lower mark down to −8.6 eV, and can pull its centre too, which comes out at −2.39 eV, so neither is given as a value.", "The highest energy at which K 3p holds most of the states is −13.01 eV, and the next band begins 0.55 eV above that."]}, "run_times": {"this_property": ["Our DFT code, r²SCAN single point with density of states (4 atoms, 8×8×8 k-mesh, 17×17×17 k-mesh for the density of states): 25 s on 4 vCPUs (AMD EPYC)."]}}